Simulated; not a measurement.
{"formula": "Co(VO)2(PO4)2", "space_group": "P2_1/c", "property": "Raman spectrum", "method": {"name": "harmonic modes at Γ, from force constants by displacements in r²SCAN+U", "program": "The DFT code, with our own scripts for the modes and their symmetries", "known_error": "In our tests on 11 magnets with a gap, ten of them with a U, half of 62 measured Raman lines were met within 1.2%, and nine in ten within 3.8%."}, "notes": ["Only a few kinds of bond are examined in naming a mode's motion, so it may also stretch others.", "The magnetic order has less symmetry than the atoms, and the modes are averaged over its domains, so any splitting that it causes is left out.", "Scattering by magnons is left out.", "The remaining notes are on the crystal's structure and ground state.", "In our tests on oxides, the gap in r²SCAN with a U missed measured ones by 0.5 eV on average, and was about as often too wide as too narrow.", "r²SCAN+U can choose the wrong magnetic order, or give one to a crystal that really has none."], "structure": {"cell": {"a": 7.289, "b": 7.304, "c": 7.356, "beta": 119.97}, "sites": [["Co", "2a", 0, 0, 0], ["V", "4e", 0.2623, 0.2228, 0.4611], ["P", "4e", 0.252, 0.6234, 0.249], ["O", "4e", 0.0538, 0.7489, 0.1452], ["O", "4e", 0.2274, 0.0027, 0.9058], ["O", "4e", 0.2358, 0.1609, 0.2328], ["O", "4e", 0.2658, 0.5083, 0.0849], ["O", "4e", 0.4406, 0.7512, 0.3601]], "relaxed_in": "r²SCAN+U (U = 2.3 eV on Co and 1 eV on V)", "starting_structure": "a calculated one from the Materials Project"}, "values": {"lines_allowed_by_symmetry": 42, "strongest_line_cm-1": null, "strongest_line_percent_of_area": null, "strongest_line_efficiency_1e-9_per_cm_per_sr": null, "total_efficiency_1e-9_per_cm_per_sr": null, "lines": [{"frequency_cm-1": 92, "symmetry": "Bg", "kinetic_energy_and_motion": "O 91%"}, {"frequency_cm-1": 122, "symmetry": "Ag", "kinetic_energy_and_motion": "O 89%"}, {"frequency_cm-1": 147, "symmetry": "Bg", "kinetic_energy_and_motion": "O 68%, V 21%"}, {"frequency_cm-1": 152, "symmetry": "Ag", "kinetic_energy_and_motion": "O 55%, V 29%, P 16%"}, {"frequency_cm-1": 155, "symmetry": "Ag", "kinetic_energy_and_motion": "O 54%, V 38%"}, {"frequency_cm-1": 182, "symmetry": "Bg", "kinetic_energy_and_motion": "O 84%"}, {"frequency_cm-1": 191, "symmetry": "Ag", "kinetic_energy_and_motion": "O 50%, V 38%"}, {"frequency_cm-1": 203, "symmetry": "Bg", "kinetic_energy_and_motion": "O 67%, P 19%"}, {"frequency_cm-1": 215, "symmetry": "Ag", "kinetic_energy_and_motion": "O 76%, P 19%"}, {"frequency_cm-1": 230, "symmetry": "Bg", "kinetic_energy_and_motion": "O 70%, V 26%"}, {"frequency_cm-1": 252, "symmetry": "Bg", "kinetic_energy_and_motion": "O 64%, V 32%"}, {"frequency_cm-1": 258, "symmetry": "Ag", "kinetic_energy_and_motion": "O 91%"}, {"frequency_cm-1": 263, "symmetry": "Ag", "kinetic_energy_and_motion": "O 51%, V 47%"}, {"frequency_cm-1": 280, "symmetry": "Bg", "kinetic_energy_and_motion": "O 62%, V 27%"}, {"frequency_cm-1": 314, "symmetry": "Bg", "kinetic_energy_and_motion": "O 70%, P 17%"}, {"frequency_cm-1": 315, "symmetry": "Ag", "kinetic_energy_and_motion": "O 64%, P 19%, V 17%"}, {"frequency_cm-1": 333, "symmetry": "Ag", "kinetic_energy_and_motion": "O 76%, V 21%"}, {"frequency_cm-1": 344, "symmetry": "Bg", "kinetic_energy_and_motion": "O 69%, V 30%"}, {"frequency_cm-1": 356, "symmetry": "Ag", "kinetic_energy_and_motion": "O 81%"}, {"frequency_cm-1": 374, "symmetry": "Bg", "kinetic_energy_and_motion": "O 79%, V 17%"}, {"frequency_cm-1": 383, "symmetry": "Ag", "kinetic_energy_and_motion": "O 91%"}, {"frequency_cm-1": 401, "symmetry": "Bg", "kinetic_energy_and_motion": "O 54%, V 46%"}, {"frequency_cm-1": 406, "symmetry": "Bg", "kinetic_energy_and_motion": "O 81%"}, {"frequency_cm-1": 415, "symmetry": "Ag", "kinetic_energy_and_motion": "O 74%, V 25%"}, {"frequency_cm-1": 448, "symmetry": "Ag", "kinetic_energy_and_motion": "O 89%"}, {"frequency_cm-1": 473, "symmetry": "Bg", "kinetic_energy_and_motion": "O 79%"}, {"frequency_cm-1": 561, "symmetry": "Bg", "kinetic_energy_and_motion": "O 69%, P 31%"}, {"frequency_cm-1": 569, "symmetry": "Ag", "kinetic_energy_and_motion": "O 64%, P 26%"}, {"frequency_cm-1": 605, "symmetry": "Ag", "kinetic_energy_and_motion": "O 61%, P 29%"}, {"frequency_cm-1": 614, "symmetry": "Ag", "kinetic_energy_and_motion": "O 68%, P 28%"}, {"frequency_cm-1": 616, "symmetry": "Bg", "kinetic_energy_and_motion": "O 71%, P 28%"}, {"frequency_cm-1": 642, "symmetry": "Bg", "kinetic_energy_and_motion": "O 65%, P 23%"}, {"frequency_cm-1": 795, "symmetry": "Ag", "kinetic_energy_and_motion": "O 80%, V 17%"}, {"frequency_cm-1": 891, "symmetry": "Bg", "kinetic_energy_and_motion": "O 69%, V 22%"}, {"frequency_cm-1": 937, "symmetry": "Ag", "kinetic_energy_and_motion": "O 61%, P 38%; stretches P–O"}, {"frequency_cm-1": 964, "symmetry": "Bg", "kinetic_energy_and_motion": "O 74%, P 25%; stretches P–O"}, {"frequency_cm-1": 1002, "symmetry": "Ag", "kinetic_energy_and_motion": "O 76%, P 22%; stretches P–O"}, {"frequency_cm-1": 1027, "symmetry": "Bg", "kinetic_energy_and_motion": "O 66%, P 31%; stretches P–O"}, {"frequency_cm-1": 1067, "symmetry": "Ag", "kinetic_energy_and_motion": "O 63%, P 37%; stretches P–O"}, {"frequency_cm-1": 1072, "symmetry": "Bg", "kinetic_energy_and_motion": "O 86%; stretches P–O"}, {"frequency_cm-1": 1086, "symmetry": "Ag", "kinetic_energy_and_motion": "O 85%; stretches P–O"}, {"frequency_cm-1": 1147, "symmetry": "Bg", "kinetic_energy_and_motion": "O 66%, P 34%; stretches P–O"}], "optical_modes_by_where_symmetry_allows_them": {"Raman": "21Ag + 21Bg", "infrared": "23Au + 22Bu"}}, "ground_state": {"method": "r²SCAN+U", "program": "dft", "energy_above_hull_meV_per_atom": 0, "magnetic_order": "antiferromagnetic"}, "notes_on_the_results": {"notes": ["The lines' areas aren't calculated. The DFT code gives a magnet's only in a GGA, and in PBEsol without a U this one has no gap, or almost none.", "A separate calculation of its harmonic spectrum, by frozen waves, found no imaginary mode at its own wavevectors."]}, "run_times": {"this_property": ["r²SCAN+U finite-difference Γ-point phonons with their ground state (60 atoms, 24 k-points, spin-polarised): 1.8 h on 16 vCPUs (AMD EPYC).", "PBEsol single point (60 atoms, 18 k-points, spin-polarised): 24 s on 16 vCPUs (Intel Xeon).", "Together these used 29 vCPU-hours."]}}